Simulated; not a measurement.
{"material": "amorphous SiO₂/largely crystalline HfO₂ with an oxide layer of 75% Ge and 25% Ce", "family": "dipole layers between amorphous silica and largely crystalline hafnia", "design": {"dopant": "Ge", "codopant": "Ce", "share": 25}, "added_cations_1e14_per_cm2": {"Ce": 1.81, "Ge": 5.44}, "method": "Learned potentials made this structure. NEP89 quenched the two films, and PET-MAD relaxed them, and then, with every mass set to 25 u, melted the middle of the stack at 5000 K, held it at 3200 K for 4.5 ps, cooled it to 1400 K in 9 ps and then to 100 K, and relaxed it. r²SCAN at 500 eV (PAW, Γ point, dipole correction) then relaxed it for up to 12 steps, towards 0.12 eV/Å. Atoms tagged 0 stayed where the potentials put them, and those tagged 2 moved as one body. The undoped stacks' and crystalline oxides' values were calculated beforehand in the DFT code, with the same PAW files. A threshold shift is the vacuum step of a blank, which is the same stack with a layer of HfO₂, less this stack's.", "check_against_measurements": "This method missed its check: for six elements, differences between mean shifts were 0.32 V off, where 0.25 was allowed and predicting no change gives 0.44. That supports a large change's direction, and not its size. The other quantities are unchecked. No measured shift was compared for Ce. No measured shift was compared for Ge.", "limits": "There is no silicon channel, gate metal or fixed charge, and the layer was put at the interface by hand. The potentials have no explicit long-range electrostatics. PET-MAD's energies favour large dipoles more than r²SCAN's do, so it probably exaggerates differences between layers. The slab's free faces can set its gap. The melt's height is fixed by an assumed volume for each oxide, which the added thickness mostly repeats.", "note": "This is one small glass. Its step scatters from glass to glass by 0.6 to 1.2 V, depending on the layer, so only the mean of many is a prediction. A state's shares are as the DFT code divides it among the atoms, and another division would give other shares.", "zero_of_the_shifts": "The blank only adds HfO₂ to HfO₂, which should shift nothing, yet its vacuum step lies 0.26 ± 0.05 V from that of the stack with no layer, for an unknown cause. So the zero of these shifts is unsure by about that much, and those from the blank were mostly more negative than the measured ones.", "threshold_shift_of_all_cells_V": {"mean": -0.281, "standard_error": 0.07, "cells": 121, "mean_from_the_stack_with_no_layer": -0.006}, "r2SCAN": {"vacuum_step_hafnia_less_silica_eV": -1.565, "slab_gap_eV": 1.442, "highest_filled_state_shares": {"Si": 0.0, "O": 0.93, "Hf": 0.03, "Ce": 0.04, "Ge": 0.01}, "lowest_empty_state_shares": {"Si": 0.0, "O": 0.04, "Hf": 0.0, "Ce": 0.96, "Ge": 0.0}, "threshold_shift_V": 0.169, "largest_force_left_eV_per_angstrom": 0.115, "dopants": {"Ce": {"effective_coordination_number": 5.14, "oxygen_bond_angstrom": 2.298, "share_of_its_oxygens_on_Si": 0.3, "share_of_its_oxygens_on_Hf": 0.6}, "Ge": {"effective_coordination_number": 4.17, "oxygen_bond_angstrom": 1.785, "share_of_its_oxygens_on_Si": 0.21, "share_of_its_oxygens_on_Hf": 0.71}}, "Si_O_Si_bridges": 43, "oxygens_on_one_Si": 10, "O_O_bonds": 0}, "structure_from_the_learned_potentials": {"cell_angstrom": [10.5, 10.5, 29.0], "elements": "Si O O Si O O O O O O O O O O Si O O O O Si O Si O Si O O O Si O O Si O Si Si O O O O O Si O O Si Si Si Si Si O O O O O O Si Si O O O Si Si Si Si O O O O O O Si Si O O O O Hf O O Hf Hf O O Hf O O O O O Hf Hf O O Hf Hf O O Hf O O O O O Hf O O O Hf Hf Hf O O Hf O O O Hf O O O O O O O O Hf O Hf Hf Hf Hf O O O O O O O O Hf Hf Hf Hf O O O Ce Ge Ge Ce O O Ge O O O O O O O O O Ge Ge O Ge O O O O", "tags": "100111110011010010000000101011011001100100010100000110010011110011111001221221222221111112221121211121212221121212221122112211212111221212221111111111111111111111111111", "positions_angstrom": [[3.651, 3.587, 10.89], [6.033, 1.217, 6.224], [3.886, 8.082, 8.54], [5.421, 5.757, 9.819], [9.142, 0.377, 12.228], [6.797, 6.674, 9.979], [9.912, 0.479, 9.756], [3.076, 2.322, 9.951], [4.447, 2.524, 7.95], [1.002, 2.716, 5.187], [2.419, 1.416, 13.848], [8.599, 4.834, 11.408], [8.086, 0.843, 7.909], [1.513, 7.654, 9.709], [3.244, 1.565, 8.48], [6.092, 9.52, 7.756], [4.97, 8.689, 13.008], [9.304, 9.105, 7.958], [6.905, 5.936, 5.952], [1.547, 9.244, 5.791], [5.449, 5.414, 8.203], [9.769, 4.477, 8.419], [0.288, 3.91, 7.319], [2.596, 6.413, 5.914], [6.429, 0.175, 11.993], [10.462, 9.365, 5.511], [7.854, 9.286, 10.021], [6.982, 0.121, 6.926], [6.969, 8.124, 15.236], [8.744, 10.48, 19.342], [2.14, 1.703, 5.802], [3.383, 3.64, 15.171], [7.956, 7.699, 10.467], [4.805, 9.402, 8.727], [7.857, 9.764, 5.858], [8.821, 3.438, 9.24], [2.088, 9.178, 13.054], [8.753, 5.523, 7.729], [1.642, 5.239, 5.316], [2.839, 3.03, 13.773], [5.622, 3.816, 6.051], [9.032, 7.354, 5.895], [8.516, 5.862, 6.165], [7.65, 1.048, 12.485], [4.952, 2.414, 6.4], [10.274, 1.018, 11.243], [9.152, 8.893, 6.323], [4.192, 6.049, 5.894], [2.104, 0.169, 5.25], [2.278, 7.878, 5.209], [9.487, 4.816, 5.304], [10.192, 2.636, 11.252], [1.259, 0.601, 11.588], [5.515, 5.344, 6.567], [2.284, 7.912, 8.291], [5.169, 9.348, 10.287], [2.138, 6.531, 7.469], [2.01, 1.713, 7.438], [8.746, 10.212, 8.974], [2.389, 0.254, 12.673], [0.285, 6.659, 10.123], [8.777, 3.335, 10.869], [3.814, 0.082, 8.318], [1.738, 9.137, 7.394], [0.293, 5.217, 9.44], [3.863, 4.368, 18.131], [2.62, 4.833, 11.043], [3.81, 3.103, 12.46], [5.101, 9.807, 11.844], [0.465, 4.179, 5.729], [3.65, 2.209, 5.452], [4.406, 6.66, 10.745], [7.306, 10.086, 23.747], [2.058, 3.075, 23.764], [3.406, 10.198, 17.17], [2.058, 10.079, 23.752], [4.502, 6.572, 23.813], [1.86, 8.212, 19.392], [5.931, 3.075, 22.273], [9.746, 3.079, 23.81], [7.306, 3.082, 23.74], [0.686, 10.08, 22.28], [9.747, 6.582, 23.804], [0.844, 3.118, 20.214], [6.412, 9.988, 20.197], [0.148, 9.903, 14.833], [7.024, 8.182, 18.107], [4.966, 7.4, 18.601], [7.578, 4.844, 19.706], [2.058, 6.582, 23.763], [4.502, 3.07, 23.808], [0.688, 3.081, 22.289], [2.363, 4.836, 19.693], [8.702, 4.9, 17.996], [10.071, 4.83, 21.995], [9.249, 0.887, 15.074], [2.094, 8.327, 21.801], [9.304, 7.185, 16.644], [6.062, 3.279, 20.102], [3.741, 9.045, 18.785], [7.342, 8.329, 21.795], [10.158, 6.398, 18.271], [10.069, 8.331, 21.989], [0.918, 4.657, 18.309], [2.097, 4.832, 21.807], [8.6, 8.33, 23.377], [3.35, 1.322, 23.386], [7.183, 1.37, 19.635], [6.11, 6.361, 19.952], [7.344, 4.837, 21.791], [1.835, 1.483, 19.711], [4.501, 10.072, 23.811], [0.904, 6.514, 20.16], [9.747, 10.08, 23.803], [8.597, 1.33, 23.374], [7.341, 1.33, 21.789], [10.078, 2.348, 14.039], [3.172, 1.505, 18.108], [10.07, 1.333, 21.99], [4.814, 1.323, 21.989], [3.363, 2.955, 20.132], [1.594, 7.022, 17.65], [4.82, 4.826, 21.998], [3.35, 8.322, 23.386], [8.703, 6.57, 19.876], [4.961, 8.208, 15.032], [8.598, 4.83, 23.378], [8.027, 8.565, 19.836], [5.932, 10.076, 22.278], [0.436, 4.2, 16.054], [1.405, 9.675, 17.712], [10.032, 8.464, 18.949], [2.094, 1.334, 21.801], [4.818, 8.324, 21.995], [3.395, 6.659, 19.638], [7.308, 6.581, 23.757], [9.364, 7.29, 9.792], [0.688, 6.58, 22.286], [5.937, 6.576, 22.283], [3.353, 4.823, 23.391], [9.903, 3.218, 17.864], [5.099, 9.729, 16.357], [1.328, 6.981, 14.621], [8.535, 2.904, 19.456], [2.963, 6.561, 12.283], [10.179, 10.138, 18.18], [4.502, 2.812, 18.754], [2.61, 5.554, 16.036], [1.583, 4.114, 13.5], [3.808, 0.273, 11.929], [9.258, 6.064, 12.449], [8.973, 2.162, 16.526], [1.166, 10.097, 20.206], [7.63, 2.399, 11.546], [4.57, 6.908, 16.752], [0.269, 1.364, 18.303], [5.76, 1.687, 18.238], [9.436, 5.305, 13.979], [7.562, 1.091, 14.089], [8.896, 9.928, 16.788], [8.025, 8.321, 16.573], [0.037, 3.969, 14.385], [2.913, 9.081, 15.511], [1.396, 8.721, 14.663], [5.102, 4.232, 10.401], [0.374, 6.531, 11.769], [3.905, 6.488, 14.218], [8.217, 7.446, 12.097]]}, "structure_after_r2SCAN": {"cell_angstrom": [10.5, 10.5, 29.0], "elements": "Si O O Si O O O O O O O O O O Si O O O O Si O Si O Si O O O Si O O Si O Si Si O O O O O Si O O Si Si Si Si Si O O O O O O Si Si O O O Si Si Si Si O O O O O O Si Si O O O O Hf O O Hf Hf O O Hf O O O O O Hf Hf O O Hf Hf O O Hf O O O O O Hf O O O Hf Hf Hf O O Hf O O O Hf O O O O O O O O Hf O Hf Hf Hf Hf O O O O O O O O Hf Hf Hf Hf O O O Ce Ge Ge Ce O O Ge O O O O O O O O O Ge Ge O Ge O O O O", "tags": "100111110011010010000000101011011001100100010100000110010011110011111001221221222221111112221121211121212221121212221122112211212111221212221111111111111111111111111111", "positions_angstrom": [[3.713, 3.565, 10.85], [6.033, 1.217, 6.224], [3.886, 8.082, 8.54], [5.459, 5.748, 9.809], [9.256, 0.376, 12.264], [6.829, 6.666, 9.981], [9.924, 0.472, 9.751], [3.102, 2.3, 9.953], [4.447, 2.524, 7.95], [1.002, 2.716, 5.187], [2.499, 1.378, 13.768], [8.615, 4.798, 11.422], [8.086, 0.843, 7.909], [1.525, 7.652, 9.71], [3.244, 1.565, 8.48], [6.092, 9.52, 7.756], [5.074, 8.613, 12.931], [9.304, 9.105, 7.958], [6.905, 5.936, 5.952], [1.547, 9.244, 5.791], [5.449, 5.414, 8.203], [9.769, 4.477, 8.419], [0.288, 3.91, 7.319], [2.596, 6.413, 5.914], [6.544, 0.099, 12.028], [10.462, 9.365, 5.511], [7.88, 9.28, 10.028], [6.982, 0.121, 6.926], [7.231, 7.961, 15.055], [9.06, 10.343, 19.168], [2.14, 1.703, 5.802], [3.549, 3.507, 15.119], [7.986, 7.694, 10.463], [4.805, 9.402, 8.727], [7.857, 9.764, 5.858], [8.832, 3.43, 9.234], [2.204, 9.143, 12.9], [8.753, 5.523, 7.729], [1.642, 5.239, 5.316], [2.964, 2.972, 13.713], [5.622, 3.816, 6.051], [9.032, 7.354, 5.895], [8.516, 5.862, 6.165], [7.737, 1.02, 12.5], [4.952, 2.414, 6.4], [10.344, 1.016, 11.217], [9.152, 8.893, 6.323], [4.192, 6.049, 5.894], [2.104, 0.169, 5.25], [2.278, 7.878, 5.209], [9.487, 4.816, 5.304], [10.246, 2.633, 11.218], [1.347, 0.598, 11.5], [5.515, 5.344, 6.567], [2.284, 7.912, 8.291], [5.228, 9.336, 10.265], [2.138, 6.531, 7.469], [2.01, 1.713, 7.438], [8.751, 10.214, 8.97], [2.481, 0.232, 12.577], [0.306, 6.649, 10.111], [8.813, 3.31, 10.858], [3.814, 0.082, 8.318], [1.738, 9.137, 7.394], [0.303, 5.206, 9.436], [4.198, 4.258, 17.966], [2.666, 4.794, 11.0], [3.926, 3.08, 12.408], [5.196, 9.778, 11.82], [0.465, 4.179, 5.729], [3.65, 2.209, 5.452], [4.423, 6.636, 10.714], [7.611, 9.948, 23.538], [2.363, 2.936, 23.555], [3.687, 10.089, 16.983], [2.363, 9.941, 23.543], [4.806, 6.433, 23.604], [2.149, 8.102, 19.207], [6.236, 2.937, 22.063], [10.05, 2.94, 23.601], [7.61, 2.944, 23.531], [0.99, 9.942, 22.071], [10.052, 6.444, 23.595], [1.131, 2.967, 19.982], [6.707, 9.841, 19.976], [0.408, 9.887, 14.734], [7.343, 8.029, 17.916], [5.271, 7.356, 18.446], [7.861, 4.722, 19.514], [2.363, 6.444, 23.553], [4.807, 2.931, 23.599], [0.992, 2.943, 22.08], [2.709, 4.718, 19.517], [9.02, 4.76, 17.839], [10.376, 4.691, 21.786], [9.442, 0.842, 14.956], [2.399, 8.189, 21.591], [9.595, 7.066, 16.453], [6.351, 3.142, 19.901], [4.005, 8.96, 18.618], [7.647, 8.191, 21.586], [10.446, 6.26, 18.072], [10.374, 8.193, 21.78], [1.293, 4.55, 18.128], [2.402, 4.694, 21.598], [8.905, 8.192, 23.168], [3.655, 1.184, 23.176], [7.495, 1.222, 19.419], [6.409, 6.268, 19.777], [7.649, 4.699, 21.582], [2.15, 1.345, 19.509], [4.806, 9.934, 23.602], [1.214, 6.383, 19.949], [10.052, 9.942, 23.594], [8.902, 1.192, 23.165], [7.646, 1.192, 21.58], [10.216, 2.354, 13.948], [3.469, 1.401, 17.893], [10.375, 1.195, 21.781], [5.119, 1.185, 21.78], [3.675, 2.809, 19.944], [1.888, 6.912, 17.427], [5.124, 4.688, 21.788], [3.655, 8.183, 23.177], [9.012, 6.43, 19.688], [5.207, 8.052, 14.907], [8.902, 4.691, 23.168], [8.348, 8.423, 19.648], [6.237, 9.937, 22.069], [0.601, 4.167, 15.97], [1.694, 9.535, 17.51], [10.333, 8.322, 18.745], [2.399, 1.196, 21.592], [5.123, 8.185, 21.786], [3.696, 6.551, 19.422], [7.612, 6.443, 23.547], [9.388, 7.282, 9.783], [0.993, 6.442, 22.076], [6.242, 6.438, 22.074], [3.658, 4.685, 23.182], [10.235, 3.092, 17.771], [5.39, 9.548, 16.242], [1.545, 6.93, 14.422], [8.829, 2.786, 19.321], [2.997, 6.496, 12.277], [10.472, 10.003, 17.974], [4.813, 2.686, 18.556], [2.865, 5.456, 15.964], [1.752, 4.116, 13.474], [3.932, 0.277, 11.904], [9.298, 6.043, 12.426], [9.244, 2.031, 16.475], [1.459, 9.964, 20.007], [7.692, 2.343, 11.533], [4.839, 6.79, 16.636], [0.585, 1.212, 18.114], [6.067, 1.556, 18.036], [9.549, 5.286, 13.948], [7.682, 1.1, 14.102], [9.147, 9.804, 16.616], [8.308, 8.193, 16.375], [0.175, 3.967, 14.313], [3.178, 8.976, 15.326], [1.612, 8.667, 14.54], [5.163, 4.218, 10.386], [0.409, 6.5, 11.747], [4.093, 6.343, 14.142], [8.26, 7.427, 12.09]]}, "run_times": ["melt and quench of 2 cells with the learned potential PET-MAD, 64 runs (168 atoms): 2,099 to 6,248 s each on 4 vCPUs (AMD EPYC, Intel Xeon).", "r²SCAN relaxation, 127 runs (168 atoms): 336 to 10,335 s each on 16 vCPUs (AMD EPYC, Intel Xeon).", "HSE06 single point, 4 runs (168 atoms): 605 to 1,280 s each on 16 vCPUs (AMD EPYC, Intel Xeon)."]}